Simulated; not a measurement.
{"formula": "Cu12Sb4S13", "space_group": "I-43m", "property": "the elastic constants, and the bulk, shear and Young's moduli", "method": {"name": "small strains, starting from the crystal as relaxed in optB86b-vdW", "program": "VASP 6.6.1", "run_in": "optB86b-vdW", "as_run": ["VASP strained the relaxed crystal, in optB86b-vdW."], "in_general": "The cell is strained slightly along each independent direction, its atoms are relaxed, and the elastic constants are read from the stresses, in the ground state's own method and magnetic order. The moduli are Hill's means for a dense polycrystal at 0 K. They say how a perfect crystal gives at first, and nothing of when it yields or breaks. Our DFT code, VASP or ABINIT gives the forces and stresses, and our own scripts fit the constants to them. Outside our DFT code they also relax the atoms, and they correct VASP's stress for its cutoff."}, "notes": ["VASP strained the relaxed crystal, in optB86b-vdW."], "caution": "Some of these results are doubtful; see the notes after them.", "structure": {"cell": {"a": 10.303}, "sites": [["Cu", "12d", 0.25, 0.5, 0], ["Cu", "12e", 0.222, 0, 0], ["Sb", "8c", 0.2256, 0.2256, 0.2256], ["S", "2a", 0, 0, 0], ["S", "24g", 0.1165, 0.1165, 0.6348]], "relaxed_in": "optB86b-vdW", "starting_structure": "a measured one from the Crystallography Open Database"}, "values": {"bulk_modulus_in_GPa": null, "shear_modulus_in_GPa": null, "Young's_modulus_in_GPa": null}, "notes_on_the_results": {"notes": ["Stiffness: a strain of about 2% moves atoms by up to 0.45 Å, too far for the stresses to be taken as linear in it, so there are no reliable elastic constants. The crystal is very soft along that motion, or unstable. Atoms of the site Cu2 move furthest, one of them roughly along [10−1], under the strain ε₃ = −2%, ε₆ = +3%.", "A linear fit to the stresses all the same gives, in GPa, C₁₁ = 77.2, C₁₂ = 54.2, C₄₄ = 12.2 (atoms relaxed under strains of about 2%). Hill's mean of those gives a bulk modulus of 61.8 GPa and a shear modulus of 11.9 GPa. These numbers may be far off, and don't count as results."]}, "run_times": {"this_calculation": ["The learned potential PET-OMat, finite-difference Hessian to precondition DFT's relaxation, 2 runs (29 atoms): 13 s each on 4 vCPUs (AMD EPYC).", "VASP, optB86b-vdW relaxation in a fixed cell for the elastic constants, 2 runs (29 atoms, 7×7×7 k-mesh): 1.9 h (9 steps) and 2.0 h (12 steps) on 32 vCPUs (AMD EPYC).", "Together these used 124 vCPU-hours."]}}